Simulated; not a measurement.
{"formula": "BiRhTe", "space_group": "P2_13", "property": "elastic stiffness", "method": {"name": "r²SCAN, from the stresses under strains of about 1% with the atoms relaxed, at 0 K", "program": "dft", "known_error": "In our tests of r²SCAN on semiconductors and insulators without moments, the bulk modulus was typically 6% from the measured one (167 crystals), and the shear modulus 4%, mostly too high (57). The strained cells have tetrahedra with Blöchl's correction."}, "notes": ["The constants are the independent ones, in Voigt's notation.", "The first three moduli are a polycrystal's, as Hill's means of Reuss's and Voigt's bounds, and they give the sound speeds and the Debye temperature. The hydrostatic bulk modulus is a single crystal's, in the limit of zero pressure. The minimum conductivity is Cahill's estimate of what vibrations alone would carry in the same solid fully disordered, at high temperature, and isn't the crystal's.", "An elastically stable crystal can still have unstable vibrations.", "The values leave out spin–orbit coupling.", "The remaining notes are on the crystal's structure and ground state.", "The ground state's two gaps alone don't show whether spin–orbit coupling has inverted the bands.", "Without spin–orbit coupling, the gap in r²SCAN of a compound of Pb, Bi or Po can be far wider than the real one, as it is in PbTe and Bi₂Te₃."], "structure": {"cell": {"a": 6.567}, "sites": [["Bi", "4a", 0.1188, 0.1188, 0.1188], ["Rh", "4a", 0.7561, 0.7561, 0.7561], ["Te", "4a", 0.3767, 0.3767, 0.3767]], "relaxed_in": "r²SCAN", "starting_structure": "a calculated one from the Materials Project"}, "values": {"bulk_modulus_GPa": 103, "shear_modulus_GPa": 59.6, "young_modulus_GPa": 150, "poisson_ratio": 0.26, "elastically_stable": true, "elastic_constants_GPa": {"C11": 204, "C12": 52.3, "C44": 50.6}, "density_g_per_cm3": 10.3, "hydrostatic_bulk_modulus_GPa": 103, "bulk_modulus_bounds_GPa": [103, 103], "shear_modulus_bounds_GPa": [58.4, 60.7], "universal_anisotropy_index": 0.2, "bulk_over_shear_modulus": 1.73, "young_moduli_along_x_y_z_GPa": [183, 183, 183], "linear_compressibilities_along_x_y_z_per_TPa": [3.24, 3.24, 3.24], "longitudinal_sound_speed_km_per_s": 4.21, "transverse_sound_speed_km_per_s": 2.4, "mean_sound_speed_km_per_s": 2.67, "debye_temperature_K": 277, "minimum_lattice_thermal_conductivity_W_per_m_K": 0.61}, "measured": ["Measured on RhBiTe (pyrite type): density 10.61 g/cm³ (298 K, X-ray density)."], "ground_state": {"method": "r²SCAN", "program": "dft", "energy_above_hull_meV_per_atom": 0, "magnetic_order": "none"}, "run_times": {"this_property": ["r²SCAN relaxation in a fixed cell for the elastic constants, 2 runs (12 atoms, 11×11×11 k-mesh, 4 steps): 91 s to 1.7 min each on 16 vCPUs (AMD EPYC)."]}}